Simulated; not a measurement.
{"formula": "BeSn2F6", "space_group": "C2/c", "property": "orbital make-up of the electronic states", "method": {"name": "r²SCAN+rVV10, with Löwdin's projections of the states", "program": "our DFT code", "known_error": "In our tests on 61 crystals, our DFT code and VASP agreed within 0.05 eV on a centre and 1 point on a share nine times in ten, but another choice of orbitals often changes a share by 10 to 60% of itself, and typically moves a centre by 0.1 eV, or by 0.3 for an early metal's d and 0.7 for a metal's p."}, "notes": ["Our DFT code projects the states on free atoms' orbitals, made orthogonal by Löwdin's method, and our own script averages over energy, so counts and shares are approximate.", "A shell's centre is the mean energy of the middle 80% of its filled states, over all its element's atoms, and its marks are the means around their 10% and 90% points. Its count includes its share of the bonds, so a formally empty shell has one too.", "What a shell has below the lowest energy that is counted, as in the 2s bands of N, O and F, is left out, so its count can be short.", "Energies are from the valence-band top, and states are counted down to −12 eV, or −17 for Sn 5s. A shell may have gaps between its marks, so its centre is a mean and needn't be a level. Weight in a distant band can pull a mark far out, and the centre too.", "The shares of the highest filled and the lowest empty state are means over any states that are degenerate with them. Those within 0.3 eV can differ, since a flatter band nearby can outweigh that state.", "The rest of the states lies in shells that aren't named, such as most elements' outer s, or in no orbital, as between the atoms.", "These states are calculated without spin–orbit coupling, which would split Sn 5p.", "The remaining notes are on the crystal's structure and ground state.", "The gap of a halide in r²SCAN+rVV10 is typically 25 to 35% too narrow, by our tests."], "caution": "The crystal's structure or ground state is in some doubt; see the notes after the results.", "values": {"filled_shells": {"Sn 5s": {"electrons_per_atom": 1.7, "centre_eV": -2.81, "lower_mark_eV": -7.3, "upper_mark_eV": -0.1}, "Sn 5p": {"electrons_per_atom": 0.9, "centre_eV": -3.27, "lower_mark_eV": -5.7, "upper_mark_eV": -0.2}, "F 2p": {"electrons_per_atom": 5.6, "centre_eV": -3.93, "lower_mark_eV": -6.1, "upper_mark_eV": -2.6}}, "shares_within_0.3_eV_of_the_valence_band_top_percent": {"Sn 5s": 52, "F 2p": 29, "Sn 5p": 17, "the rest": 2}, "shares_within_0.3_eV_of_the_conduction_band_bottom_percent": {"Sn 5p": 79, "F 2p": 8, "Sn 5s": 1, "the rest": 12}, "shares_of_the_highest_filled_state_percent": {"Sn 5s": 54, "F 2p": 30, "Sn 5p": 15, "the rest": 1}, "shares_of_the_lowest_empty_state_percent": {"Sn 5p": 81, "F 2p": 7, "the rest": 12}}, "structure": {"cell": {"a": 12.368, "b": 6.789, "c": 8.216, "beta": 129.12}, "sites": [["Be", "4e", 0, 0.0843, 0.25], ["Sn", "8f", 0.146, 0.352, 0.7159], ["F", "8f", 0.1006, 0.2225, 0.4418], ["F", "8f", 0.0703, 0.3802, 0.9699], ["F", "8f", 0.0929, 0.0452, 0.7283]], "relaxed_in": "r²SCAN+rVV10", "starting_structure": "a calculated one from the Alexandria database"}, "ground_state": {"method": "r²SCAN+rVV10", "program": "our DFT code", "energy_above_hull_meV_per_atom": 10, "magnetic_order": "none"}, "notes_on_the_results": {"notes": ["The remaining notes are on the crystal's structure and ground state.", "The crystal's relaxation moved far from the starting structure."]}, "run_times": {"this_property": ["Our DFT code, r²SCAN+rVV10 single point with density of states (18 atoms, 5×5×5 k-mesh, 11×11×11 k-mesh for the density of states): 75 s on 16 vCPUs (Intel Xeon)."]}}